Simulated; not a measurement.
{"formula": "LaNi2Cu3", "space_group": "P6/mmm", "property": "relaxed structure and formation energy", "method": {"name": "r²SCAN", "program": "dft", "known_error": "On alloys and other crystals with few anions or none in our tests, it missed measured formation enthalpies by 0.05 eV per atom and volumes by 1.5% on average. Its competing phases and elements may have used one too. Put on one zero, their energies agreed within 0.13 meV per atom in nine of ten, but about one magnetic run in fifty ended in another state."}, "notes": ["A learned potential took the relaxation's first steps, and DFT finished it. No distortion of lower symmetry was looked for, except any that an order of spins or orbitals brings, so the crystal may be unstable against one.", "The hull is built from a list of measured and predicted phases of these elements, in the same method. Most of those were relaxed by a learned potential and then loosely by DFT, which in a few left the potential's cell as it was.", "In our tests the cohesive energies of 22 transition metals missed by 0.4 eV per atom on average, and a compound carries its elements' errors in proportion.", "The states at the Fermi level are averaged over about 0.1 eV.", "The formation energy is relative to double hcp La, ferromagnetic fcc Ni and fcc Cu.", "Our list of phases has no other structure of this formula, so none was compared.", "The relaxed crystal is itself among the listed phases, one from the Materials Project."], "values": {"formation_energy_eV_per_atom": -0.204, "energy_above_hull_meV_per_atom": 0, "cohesive_energy_eV_per_atom": 4.36, "band_gap_eV": 0.0, "states_at_fermi_level_per_eV_per_atom": 0.33, "unenhanced_sommerfeld_coefficient_mJ_per_K2_per_mol_of_atoms": 0.78, "density_g_per_cm3": 8.43, "volume_Å3_per_atom": 14.67, "magnetic_order": "none", "dimensions_of_bonding": 3, "is_polar": false, "nearest_neighbours_Å": {"Ni–Cu": 2.49, "La–Ni": 2.89}, "neighbours": {"La": "6 Ni at 2.89 Å and 12 Cu at 3.22 Å", "Ni": "6 Cu at 2.49 Å, 3 La at 2.89 Å and 3 Ni at 2.89 Å", "Cu": "4 Ni at 2.49 Å, 4 Cu at 2.50 Å and 4 La at 3.22 Å [icosahedron]"}, "lowest_mixture_of_other_formulas": [{"formula": "La2Ni5Cu5", "space_group": "Pmmm", "share_of_atoms": 0.667, "formation_energy_eV_per_atom": -0.212, "structure_is_from": "the Materials Project"}, {"formula": "LaNiCu4", "space_group": "P-6m2", "share_of_atoms": 0.333, "formation_energy_eV_per_atom": -0.174, "structure_is_by_analogy": true}], "energy_above_that_mixture_meV_per_atom": -4}, "measured": ["Measured: Sommerfeld coefficient 1.43 mJ/(K²·mol of atoms) (Haucke compound, polycrystal, low-temperature calorimetry).", "Measured: band gap 0 eV (Haucke compound, a metal, no gap).", "Measured: formation enthalpy -107.5 kJ/mol (298 K)."], "structure": {"cell": {"a": 5.006, "c": 4.056}, "sites": [["La", "1a", 0, 0, 0], ["Ni", "2c", "1/3", "2/3", 0], ["Cu", "3g", 0.5, 0, 0.5]], "relaxed_in": "r²SCAN", "before_relaxation": {"source": "a calculated one from the Materials Project", "space_group": "P6/mmm", "cell": {"a": 5.01, "c": 4.048}, "sites": [["La", "1a", 0, 0, 0], ["Ni", "2c", "1/3", "2/3", 0], ["Cu", "3g", 0.5, 0, 0.5]]}}, "notes_on_the_results": {"notes": ["No lower state came from starting with parallel spins."]}, "run_times": {"relaxation_and_ground_state": ["The learned potential PET-OMat, first guess at the structure, which DFT may not use (6 atoms): 9 s on 4 vCPUs (AMD EPYC).", "r²SCAN single point, 5 runs (6 atoms): from 6 s (441 k-points, spin-polarised, light settings) to 13 s (1,200 k-points) on 4 vCPUs (AMD EPYC), summing to 42 s.", "r²SCAN relaxation (6 atoms, 576 k-points, 5 steps): 14 s on 4 vCPUs (AMD EPYC).", "r²SCAN relaxation (6 atoms, 1,200 k-points, 5 steps): 13 s on 16 vCPUs (AMD EPYC).", "r²SCAN single point with band energies (6 atoms, 640 k-points, bands at 209 k-points): 15 s on 4 vCPUs (AMD EPYC).", "Together these used 8.8 vCPU-minutes."]}}